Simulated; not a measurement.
{"material": "amorphous SiO₂/largely crystalline HfO₂ with an oxide layer of 50% Nb and 50% Tl", "family": "dipole layers between amorphous silica and largely crystalline hafnia", "design": {"dopant": "Nb", "codopant": "Tl", "share": 50}, "added_cations_1e14_per_cm2": {"Nb": 3.63, "Tl": 3.63}, "method": "Learned potentials made this structure. NEP89 quenched the two films, and PET-MAD relaxed them, and then, with every mass set to 25 u, melted the middle of the stack at 5000 K, held it at 3200 K for 4.5 ps, cooled it to 1400 K in 9 ps and then to 100 K, and relaxed it. r²SCAN at 500 eV (PAW, Γ point, dipole correction) then relaxed it for up to 12 steps, towards 0.12 eV/Å. Atoms tagged 0 stayed where the potentials put them, and those tagged 2 moved as one body. The undoped stacks' and crystalline oxides' values were calculated beforehand in the DFT code, with the same PAW files. A threshold shift is the vacuum step of a blank, which is the same stack with a layer of HfO₂, less this stack's.", "check_against_measurements": "This method missed its check: for six elements, differences between mean shifts were 0.32 V off, where 0.25 was allowed and predicting no change gives 0.44. That supports a large change's direction, and not its size. The other quantities are unchecked. No measured shift was compared for Nb. No measured shift was compared for Tl.", "limits": "There is no silicon channel, gate metal or fixed charge, and the layer was put at the interface by hand. The potentials have no explicit long-range electrostatics. PET-MAD's energies favour large dipoles more than r²SCAN's do, so it probably exaggerates differences between layers. The slab's free faces can set its gap. The melt's height is fixed by an assumed volume for each oxide, which the added thickness mostly repeats.", "note": "This is one small glass. Its step scatters from glass to glass by 0.6 to 1.2 V, depending on the layer, so only the mean of many is a prediction. A state's shares are as the DFT code divides it among the atoms, and another division would give other shares.", "zero_of_the_shifts": "The blank only adds HfO₂ to HfO₂, which should shift nothing, yet its vacuum step lies 0.26 ± 0.05 V from that of the stack with no layer, for an unknown cause. So the zero of these shifts is unsure by about that much, and those from the blank were mostly more negative than the measured ones.", "threshold_shift_of_all_cells_V": {"mean": -0.577, "standard_error": 0.077, "cells": 125, "mean_from_the_stack_with_no_layer": -0.313}, "r2SCAN": {"vacuum_step_hafnia_less_silica_eV": -1.022, "slab_gap_eV": 3.335, "highest_filled_state_shares": {"O": 0.61, "Si": 0.03, "Hf": 0.01, "Tl": 0.33, "Nb": 0.03}, "lowest_empty_state_shares": {"O": 0.35, "Si": 0.0, "Hf": 0.03, "Tl": 0.02, "Nb": 0.59}, "threshold_shift_V": -0.836, "largest_force_left_eV_per_angstrom": 0.095, "dopants": {"Nb": {"effective_coordination_number": 4.31, "oxygen_bond_angstrom": 1.898, "share_of_its_oxygens_on_Si": 0.33, "share_of_its_oxygens_on_Hf": 0.56}, "Tl": {"effective_coordination_number": 4.04, "oxygen_bond_angstrom": 2.733, "share_of_its_oxygens_on_Si": 0.35, "share_of_its_oxygens_on_Hf": 0.41}}, "Si_O_Si_bridges": 44, "oxygens_on_one_Si": 8, "O_O_bonds": 0}, "structure_from_the_learned_potentials": {"cell_angstrom": [10.5, 10.5, 30.0], "elements": "O O Si O Si O O O O O Si Si O O O O O O O Si O O Si O O O O O Si O O O O Si O Si O Si O O Si O O O Si O O O Si O Si Si Si Si Si O O O O O O O O O Si Si Si Si O Si O Si Hf O O O Hf Hf O O O O O O Hf Hf O O O O O O O O O O O O O O O Hf Hf O O Hf Hf O O Hf Hf O O O Hf O O Hf Hf Hf O Hf O O O O O Hf O O Hf Hf O Hf O O O O Hf Hf O O Hf Hf O Tl Nb O Tl O O Nb O O O O O Nb O Nb Tl O O Tl", "tags": "00010011011110000011101100110101000001010110010010111111110011111000000011221221212122212111122122222211211112222122112211212112221121111212111211111111111111111111", "positions_angstrom": [[3.497, 2.172, 6.483], [4.709, 10.22, 8.81], [0.591, 2.062, 8.845], [7.377, 2.512, 9.558], [2.102, 1.363, 6.493], [1.678, 7.81, 5.386], [0.848, 2.154, 10.434], [2.813, 0.538, 10.17], [9.574, 1.588, 8.502], [8.647, 0.516, 10.73], [7.002, 4.025, 9.916], [9.402, 5.253, 11.607], [5.821, 4.107, 10.983], [1.025, 2.388, 5.828], [9.637, 4.157, 6.576], [4.038, 8.484, 6.038], [7.383, 0.137, 8.452], [5.687, 0.768, 6.643], [4.722, 8.018, 11.03], [4.574, 4.903, 11.572], [10.318, 6.066, 10.514], [10.448, 8.305, 9.118], [4.316, 1.011, 9.727], [8.266, 4.66, 10.644], [1.365, 6.654, 7.766], [8.922, 6.267, 8.197], [8.248, 7.688, 10.403], [2.312, 7.832, 10.045], [2.509, 8.99, 6.144], [8.187, 2.668, 15.901], [2.26, 10.498, 5.618], [2.522, 1.504, 12.528], [4.19, 7.248, 8.414], [8.236, 1.189, 9.32], [9.948, 6.637, 5.851], [6.011, 10.142, 7.785], [7.526, 5.428, 6.156], [3.804, 7.215, 9.976], [5.747, 3.474, 6.558], [4.36, 8.371, 13.755], [4.978, 2.168, 7.098], [8.852, 6.438, 12.617], [10.065, 4.083, 12.502], [4.911, 2.234, 8.741], [9.001, 5.64, 6.705], [6.738, 7.982, 12.654], [5.216, 6.1, 6.518], [1.629, 1.094, 8.042], [7.238, 1.656, 16.744], [0.963, 3.523, 8.205], [5.139, 7.664, 12.589], [9.466, 7.061, 9.502], [4.028, 2.155, 12.423], [1.694, 1.016, 11.231], [8.205, 7.829, 12.038], [3.747, 5.654, 10.41], [3.657, 3.733, 12.207], [0.583, 10.45, 11.72], [6.573, 4.87, 8.611], [2.074, 9.091, 7.696], [7.553, 3.85, 13.557], [4.871, 1.47, 11.198], [9.251, 1.238, 13.192], [4.787, 1.97, 13.806], [9.475, 0.103, 12.048], [6.244, 4.941, 7.004], [4.938, 7.596, 7.046], [1.471, 7.997, 8.691], [6.199, 8.6, 7.318], [1.042, 6.544, 6.167], [1.518, 5.007, 5.883], [0.704, 3.779, 6.603], [1.177, 6.433, 19.271], [4.237, 5.727, 17.049], [6.407, 6.552, 22.799], [9.907, 4.028, 22.61], [6.458, 3.927, 20.506], [8.156, 5.436, 23.092], [8.152, 9.315, 24.545], [8.256, 7.91, 20.276], [6.407, 4.027, 22.608], [9.829, 10.313, 18.912], [2.906, 6.551, 22.801], [6.466, 10.404, 19.116], [4.656, 5.437, 23.091], [1.155, 0.189, 23.077], [8.159, 6.876, 24.612], [8.109, 5.148, 20.919], [9.906, 1.308, 22.791], [1.159, 5.165, 20.946], [9.911, 5.233, 19.0], [3.013, 0.456, 15.552], [4.641, 10.493, 20.942], [4.654, 9.316, 24.549], [4.656, 6.876, 24.614], [3.874, 2.562, 17.554], [6.403, 9.279, 22.596], [4.654, 4.062, 24.56], [9.906, 6.554, 22.79], [4.654, 1.62, 24.606], [9.906, 9.282, 22.594], [6.407, 8.026, 24.182], [4.608, 6.419, 19.314], [4.613, 7.926, 20.734], [2.906, 9.277, 22.595], [7.952, 6.508, 18.704], [9.867, 3.769, 20.446], [2.922, 4.848, 19.087], [10.295, 7.834, 18.535], [1.155, 5.436, 23.09], [9.906, 8.024, 24.176], [1.157, 4.063, 24.562], [1.156, 1.62, 24.608], [8.329, 5.35, 17.009], [2.906, 8.025, 24.182], [2.905, 1.303, 22.79], [10.435, 9.204, 15.87], [6.439, 8.93, 20.487], [9.906, 2.77, 24.189], [6.406, 2.769, 24.188], [6.176, 7.608, 18.846], [4.778, 1.039, 19.112], [8.155, 4.062, 24.564], [1.249, 4.953, 17.126], [2.904, 4.027, 22.606], [4.613, 2.676, 20.286], [8.202, 0.386, 17.114], [4.654, 0.187, 23.076], [1.151, 6.875, 24.612], [6.406, 1.304, 22.793], [8.266, 1.093, 19.28], [2.762, 3.604, 20.647], [8.156, 1.62, 24.61], [2.893, 9.154, 20.399], [3.305, 10.329, 18.791], [2.887, 7.487, 18.888], [1.156, 7.804, 20.716], [1.154, 9.315, 24.548], [9.75, 4.077, 17.116], [8.156, 0.19, 23.076], [8.234, 10.391, 20.973], [4.714, 5.187, 20.98], [10.055, 9.069, 20.506], [2.906, 2.769, 24.186], [3.097, 3.547, 15.344], [1.57, 5.168, 13.854], [4.071, 1.83, 15.605], [1.099, 2.675, 20.408], [4.994, 8.768, 16.17], [8.066, 2.605, 20.643], [4.978, 6.007, 12.682], [3.062, 4.364, 17.103], [6.753, 2.224, 18.223], [10.3, 3.812, 15.141], [9.046, 9.124, 12.531], [9.529, 2.695, 18.562], [6.354, 5.14, 18.938], [9.402, 9.174, 17.276], [5.832, 1.142, 16.107], [9.036, 3.023, 13.947], [6.684, 5.778, 15.146], [1.202, 10.297, 20.977], [8.045, 7.936, 17.124], [1.83, 9.053, 14.023]]}, "structure_after_r2SCAN": {"cell_angstrom": [10.5, 10.5, 30.0], "elements": "O O Si O Si O O O O O Si Si O O O O O O O Si O O Si O O O O O Si O O O O Si O Si O Si O O Si O O O Si O O O Si O Si Si Si Si Si O O O O O O O O O Si Si Si Si O Si O Si Hf O O O Hf Hf O O O O O O Hf Hf O O O O O O O O O O O O O O O Hf Hf O O Hf Hf O O Hf Hf O O O Hf O O Hf Hf Hf O Hf O O O O O Hf O O Hf Hf O Hf O O O O Hf Hf O O Hf Hf O Tl Nb O Tl O O Nb O O O O O Nb O Nb Tl O O Tl", "tags": "00010011011110000011101100110101000001010110010010111111110011111000000011221221212122212111122122222211211112222122112211212112221121111212111211111111111111111111", "positions_angstrom": [[3.497, 2.172, 6.483], [4.709, 10.22, 8.81], [0.591, 2.062, 8.845], [7.389, 2.519, 9.52], [2.102, 1.363, 6.493], [1.678, 7.81, 5.386], [0.878, 2.168, 10.43], [2.828, 0.542, 10.14], [9.574, 1.588, 8.502], [8.638, 0.519, 10.731], [7.047, 4.028, 9.912], [9.457, 5.248, 11.625], [5.874, 4.081, 10.982], [1.025, 2.388, 5.828], [9.637, 4.157, 6.576], [4.038, 8.484, 6.038], [7.383, 0.137, 8.452], [5.687, 0.768, 6.643], [4.71, 7.954, 11.06], [4.633, 4.85, 11.608], [10.333, 6.067, 10.505], [10.448, 8.305, 9.118], [4.327, 1.01, 9.712], [8.322, 4.612, 10.676], [1.365, 6.654, 7.766], [8.922, 6.267, 8.197], [8.244, 7.67, 10.392], [2.316, 7.782, 10.038], [2.509, 8.99, 6.144], [8.875, 2.255, 15.97], [2.26, 10.498, 5.618], [2.565, 1.466, 12.515], [4.19, 7.248, 8.414], [8.236, 1.189, 9.32], [9.948, 6.637, 5.851], [6.011, 10.142, 7.785], [7.526, 5.428, 6.156], [3.806, 7.157, 9.986], [5.747, 3.474, 6.558], [4.376, 8.242, 13.799], [4.978, 2.168, 7.098], [8.864, 6.433, 12.608], [10.173, 4.128, 12.538], [4.911, 2.234, 8.741], [9.001, 5.64, 6.705], [6.754, 7.993, 12.634], [5.216, 6.1, 6.518], [1.629, 1.094, 8.042], [7.89, 1.201, 16.725], [0.963, 3.523, 8.205], [5.176, 7.594, 12.609], [9.473, 7.056, 9.503], [4.11, 2.051, 12.441], [1.721, 1.014, 11.206], [8.219, 7.822, 12.025], [3.769, 5.597, 10.455], [3.791, 3.652, 12.306], [0.613, 10.413, 11.6], [6.573, 4.87, 8.611], [2.074, 9.091, 7.696], [7.828, 3.779, 13.951], [4.915, 1.427, 11.164], [9.415, 1.215, 13.156], [4.971, 1.663, 13.716], [9.529, 0.082, 12.002], [6.244, 4.941, 7.004], [4.938, 7.596, 7.046], [1.471, 7.997, 8.691], [6.199, 8.6, 7.318], [1.042, 6.544, 6.167], [1.518, 5.007, 5.883], [0.704, 3.779, 6.603], [1.857, 6.002, 19.348], [4.902, 5.349, 17.126], [7.096, 6.089, 22.847], [10.596, 3.566, 22.657], [7.106, 3.441, 20.576], [8.846, 4.973, 23.139], [8.842, 8.852, 24.593], [8.957, 7.46, 20.352], [7.096, 3.564, 22.655], [10.494, 9.887, 18.94], [3.596, 6.088, 22.849], [7.146, 9.927, 19.155], [5.345, 4.974, 23.139], [1.844, -0.274, 23.125], [8.849, 6.414, 24.659], [8.772, 4.71, 20.925], [10.595, 0.845, 22.839], [1.838, 4.701, 21.003], [10.597, 4.791, 19.053], [3.59, 0.13, 15.683], [5.324, 10.045, 20.979], [5.343, 8.853, 24.597], [5.346, 6.413, 24.662], [4.533, 2.178, 17.57], [7.093, 8.817, 22.644], [5.344, 3.6, 24.608], [10.596, 6.091, 22.837], [5.343, 1.158, 24.654], [10.596, 8.82, 22.642], [7.096, 7.563, 24.23], [5.278, 5.965, 19.382], [5.292, 7.472, 20.798], [3.596, 8.814, 22.643], [8.602, 5.974, 18.869], [10.555, 3.306, 20.481], [3.582, 4.427, 19.143], [11.048, 7.445, 18.629], [1.844, 4.974, 23.138], [10.596, 7.561, 24.224], [1.846, 3.6, 24.61], [1.845, 1.157, 24.656], [8.918, 4.893, 17.123], [3.596, 7.563, 24.23], [3.594, 0.84, 22.838], [11.129, 8.632, 15.927], [7.132, 8.471, 20.538], [10.595, 2.307, 24.237], [7.095, 2.306, 24.236], [6.87, 7.124, 18.945], [5.472, 0.579, 19.159], [8.844, 3.599, 24.612], [1.888, 4.537, 17.166], [3.594, 3.564, 22.654], [5.292, 2.219, 20.324], [8.844, -0.081, 17.099], [5.344, -0.276, 23.123], [1.84, 6.412, 24.659], [7.095, 0.841, 22.841], [8.931, 0.643, 19.296], [3.441, 3.165, 20.691], [8.845, 1.158, 24.658], [3.581, 8.697, 20.449], [4.018, 9.856, 18.803], [3.564, 7.064, 18.952], [1.849, 7.345, 20.813], [1.844, 8.852, 24.596], [10.372, 3.664, 17.151], [8.845, -0.273, 23.124], [8.924, 9.949, 21.007], [5.373, 4.721, 21.039], [10.752, 8.635, 20.544], [3.595, 2.306, 24.233], [3.712, 3.223, 15.402], [1.923, 5.107, 14.041], [4.684, 1.484, 15.62], [1.784, 2.226, 20.443], [4.82, 8.33, 16.372], [8.728, 2.152, 20.67], [5.076, 5.942, 12.705], [3.719, 3.978, 17.145], [7.38, 1.715, 18.219], [10.776, 3.642, 15.12], [9.077, 9.114, 12.501], [10.192, 2.26, 18.602], [6.984, 4.644, 19.011], [10.084, 8.711, 17.334], [6.494, 0.825, 15.966], [9.364, 2.962, 14.01], [7.307, 5.912, 15.383], [1.898, 9.85, 21.006], [8.778, 7.442, 17.271], [2.072, 9.193, 13.905]]}, "run_times": ["melt and quench of 2 cells with the learned potential PET-MAD, 64 runs (164 atoms): 2,164 to 11,485 s each on 4 vCPUs (AMD EPYC, Intel Xeon).", "r²SCAN relaxation, 126 runs (164 atoms): 118 to 1,470 s each on 16 vCPUs (AMD EPYC, Intel Xeon).", "HSE06 single point, 4 runs (164 atoms): 446 to 1,003 s each on 16 vCPUs (AMD EPYC, Intel Xeon)."]}